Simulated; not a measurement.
{"material": "Ni₂Si on Ga₂AsP(001)", "family": "semiconductors under one contact", "design": {"semiconductor": "Ga2AsP", "face": "(001)", "contact": "Ni2Si"}, "name": "Ni₂Si on Ga₂AsP(001)", "semiconductor": "Ga2AsP", "semiconductor_face": "(001)", "contact": "Ni2Si", "contact_structure": "Co₂Si type", "contact_space_group": "Pnma", "spin": "none, so any magnetic order is left out", "terminating_element": null, "segregated_element": null, "method": "Periodic cells of alternating semiconductor and contact, each with two interfaces and its own orientation of the contact, which takes the strain. The learned potential PET-MAD chose each cell's endings and arrangement. Our DFT code then relaxed all but the semiconductor's middle in r²SCAN (PAW, 480 eV). A barrier joins r²SCAN's Fermi level to the bulk's HSE06 band edges through the electrostatic potential in that middle, with spin–orbit coupling in the valence edge. It and the interface energy are means of the cell's two interfaces. The interface energy is against the bulk semiconductor and the strained contact, whose strain energy is the learned potential's, at the chemical potentials given, which are in the middle of any range that is left free, and against the pure element for any added atoms. That with no reservoir has each cell at the potentials that favour it least, of those that the two crystals allow with the difference between the two mixed elements held as given. A relaxation has settled once its forces are under 0.12 eV/Å and the next step promises under 0.03 eV, or once they are under 0.35 eV/Å and two steps have gained under 0.03 eV.", "check_against_measurements": {"summary": "The calculated electron barriers were compared with 84 published values, for cleanly laid metals and a few silicides on 16 semiconductors, and their difference between two semiconductors under one contact was 0.42 eV off (root mean square), or 0.38 eV without two partly finished cases. Diamond, SiC, GaN and ZnO were then set aside, as their barriers had been 0.6 to 1.2 eV off in separate checks of changing the contact, and on the other eleven it was 0.30 eV off, against 0.58 eV for predicting none, with barriers that were 0.16 eV too low on average, and nearly 0.4 eV on ZnS, ZnTe and CdTe. The difference between two contacts on one III–V crystal was worse than predicting none, and so was that between two nitrides or other such compounds on Si or Ge. On Ge, counting a later comparison, six of the seven contacts that were calculated under 0.35 eV measure 0.49 to 0.60. The ordered alloys, InAs, GaSb, AlSb, AlP, BP, BAs, BeTe, CdSe, the polar faces of CdS, compound contacts on any of these but Si and Ge, hole barriers, interface energies and the effect of changing the face are unchecked.", "properties": {"electron barrier": {"bar": "missed, with an error in a change of 0.42 eV, against a bar of 0.40 and 1.50 for predicting no change, once two partly finished cases are counted", "least_change_taken_as_resolved": "0.45 eV"}}, "failed": {"a barrier's change between two contacts on one III–V crystal": "an error in a change of 0.22 eV, against a bar of 0.40 and 0.17 for predicting no change", "a barrier's change between two nitrides or other such compounds on Si or Ge": "an error in a change of 0.36 eV, against a bar of 0.40 and 0.26 for predicting no change"}}, "notes": ["arsenic's chemical potential is against its layers as r²SCAN relaxed them, which lie much further apart than in grey arsenic", "every interface is clean and at 0 K; the search lets the outer 3 to 4 Å of each crystal mix, which for a reactive metal can take up most or all of the contact, as that may be only 11 Å thick", "the search is short and can miss the lowest arrangement, and the barriers have no image lowering or band bending", "the k-mesh is shifted to leave out the zone's centre, so states at a band's very edge aren't sampled; a negative barrier means that the Fermi level lies in the band, and its size is rough", "VASP supplied the band edges' small steps from the k-mesh to the true extrema, and the spin–orbit shift", "the two mixed elements' chemical potentials differ as the energies of formation of GaAs and GaP do, or as nearly as the contact allows", "Ga₂AsP is an ordered crystal, which stands for the alloy with equal parts"], "caution": "Some of these results are doubtful; see the notes after them.", "electron_barrier_eV": 1.15, "hole_barrier_eV": 0.65, "hse06_band_gap_eV": 1.81, "interface_energy_J_per_m2": 1.46, "interface_energy_with_no_reservoir_J_per_m2": 1.74, "values_are": "means over the cells", "cells_without_a_result": 0, "barrier_standard_error_eV": 0.08, "barrier_standard_error_is": "from the 0.14 eV by which such a contact's cells usually scatter", "chemical_potentials_against_the_elements_eV": {"Ga": -0.44, "As": -0.44, "P": -0.59, "Ni": -0.4, "Si": -0.79}, "cells": [{"contact_face": "(001)", "contact_strains_percent": [3.9, -5.0], "area_angstrom2": 108.1, "formula": "As28Ga63Ni120P34Si54", "electron_barrier_eV": 1.11, "hole_barrier_eV": 0.7, "interface_energy_J_per_m2": 1.54, "rough_electron_barriers_at_the_semiconductors_upper_and_lower_faces_from_the_field_in_its_middle_eV": [0.94, 1.28], "depth_of_the_deepest_atom_whose_bonding_differs_from_the_bulks_angstrom": 4.0, "k_mesh": [4, 2, 1], "largest_force_eV_per_angstrom": 0.082, "relaxation_settled": true, "thickest_mixed_layer_angstrom": 0.7, "contact_atoms": 174, "contact_atoms_over_3.6_angstrom_from_the_semiconductors": 117, "structure_from_the_learned_potential": {"lattice_angstrom": [[3.93, 7.861, 0.0], [-11.791, 3.931, 0.0], [5.252, -2.578, 41.774]], "species": ["Si", "Si", "Si", "Si", "Si", "Si", "Ni", "Ni", "Ni", "Ni", "Ni", "Ni", "Ni", "Ni", "Ni", "Ni", "Ni", "Ni", "Si", "Si", "Si", "Si", "Si", "Si", "Ni", "Ni", "Ni", "Ni", "Ni", "Ni", "Ni", "P", "Ni", "Ni", "Ni", "P", "P", "P", "Ni", "P", "P", "Ni", "Ni", "Ga", "Ga", "Ga", "Ga", "Ga", "Ga", "Ga", "As", "As", "As", "As", "As", "As", "As", "Ga", "Ga", "Ga", "Ga", "Ga", "Ga", "Ga", "P", "P", "P", "P", "P", "P", "P", "Ga", "Ga", "Ga", "Ga", "Ga", "Ga", "Ga", "As", "As", "As", "As", "As", "As", "As", "Ga", "Ga", "Ga", "Ga", "Ga", "Ga", "Ga", "P", "P", "P", "P", "P", "P", "P", "Ga", "Ga", "Ga", "Ga", "Ga", "Ga", "Ga", "As", "As", "As", "As", "As", "As", "As", "Ga", "Ga", "Ga", "Ga", "Ga", "Ga", "Ga", "P", "P", "P", "P", "P", "P", "P", "Ga", "Ga", "Ga", "Ga", "Ga", "Ga", "Ga", "As", "As", "As", "As", "As", "As", "As", "Ga", "Ga", "Ga", "Ga", "Ga", "Ga", "Ga", "P", "P", "P", "P", "P", "P", "P", "Ga", "Ga", "Ga", "Ga", "Ni", "Ga", "Ga", "Ga", "Ni", "Ni", "Ni", "Ni", "Ni", "Ni", "Ni", "Ni", "Ni", "Ni", "Si", "Si", "Si", "Si", "Si", "Si", "Ni", "Ni", "Ni", "Ni", "Ni", "Ni", "Ni", "Ni", "Ni", "Ni", "Ni", "Ni", "Si", "Si", "Si", "Si", "Si", "Si", "Ni", "Ni", "Ni", "Ni", "Ni", "Ni", "Ni", "Ni", "Ni", "Ni", "Ni", "Ni", "Si", "Si", "Si", "Si", "Si", "Si", "Ni", "Ni", "Ni", "Ni", "Ni", "Ni", "Ni", "Ni", "Ni", "Ni", "Ni", "Ni", "Si", "Si", "Si", "Si", "Si", "Si", "Ni", "Ni", "Ni", "Ni", "Ni", "Ni", "Ni", "Ni", "Ni", "Ni", "Ni", "Ni", "Si", "Si", "Si", "Si", "Si", "Si", "Ni", "Ni", "Ni", "Ni", "Ni", "Ni", "Ni", "Ni", "Ni", "Ni", "Ni", "Ni", "Si", "Si", "Si", "Si", "Si", "Si", "Ni", "Ni", "Ni", "Ni", "Ni", "Ni", "Ni", "Ni", "Ni", "Ni", "Ni", "Ni", "Si", "Si", "Si", "Si", "Si", "Si", "Ni", "Ni", "Ni", "Ni", "Ni", "Ni", "Ni", "Ni", "Ni", "Ni", "Ni", "Ni"], "cartesian_positions_angstrom": [[-4.716, 7.451, -16.548], [-2.04, 3.561, -16.446], [-7.992, 5.525, -16.407], [-1.395, 9.448, -16.394], [1.217, 5.442, -16.327], [-7.348, 11.438, -16.232], [-8.301, 9.4, -15.79], [-2.99, 1.578, -15.795], [-8.937, 3.52, -15.803], [-2.357, 7.452, -15.808], [-5.752, 5.448, -15.756], [0.213, 3.445, -15.628], [-3.943, 9.273, -15.212], [-0.832, 5.57, -15.137], [-4.411, 3.516, -15.114], [1.997, 7.281, -15.016], [-6.872, 7.49, -15.027], [-10.309, 5.386, -14.901], [-6.78, 3.407, -14.835], [-9.193, 7.426, -14.663], [-0.269, 7.703, -14.637], [-0.808, 1.494, -14.591], [-3.044, 5.319, -14.609], [-6.238, 9.682, -14.517], [-4.349, 7.001, -14.332], [-1.989, 3.358, -14.097], [-7.918, 5.29, -14.074], [-1.606, 9.46, -13.901], [1.186, 5.044, -13.714], [-7.59, 11.442, -13.684], [-8.167, 9.007, -13.303], [-6.071, 6.17, -13.326], [-2.802, 0.974, -13.272], [-4.478, 10.719, -13.247], [-1.912, 7.014, -13.192], [-3.517, 8.6, -13.057], [-3.86, 2.902, -13.058], [-0.97, 5.006, -12.988], [-5.86, 4.024, -12.905], [2.224, 6.831, -12.829], [-9.746, 4.62, -12.789], [-5.792, 8.241, -12.75], [-9.404, 6.8, -12.574], [-0.191, 7.768, -11.485], [0.628, 3.996, -11.39], [-7.774, 11.736, -11.23], [-7.612, 7.915, -11.212], [-7.503, 3.838, -11.169], [-4.531, 3.855, -10.938], [-4.436, 7.938, -10.863], [-0.054, 2.022, -9.944], [0.118, 5.888, -9.846], [-7.844, 5.885, -9.814], [-4.042, 1.815, -9.749], [-7.799, 9.836, -9.692], [-3.923, 5.865, -9.732], [-3.915, 9.874, -9.552], [-9.873, 5.917, -8.414], [-1.989, 1.962, -8.396], [-1.867, 5.833, -8.372], [1.985, 5.948, -8.302], [-5.913, 5.892, -8.28], [-5.908, 9.892, -8.196], [-1.94, 9.753, -8.179], [-9.837, 4.012, -6.942], [1.961, 3.939, -7.0], [-5.895, 3.918, -6.933], [-5.899, 7.866, -6.939], [1.972, 7.898, -6.963], [-1.963, 3.898, -6.992], [-1.958, 7.766, -6.936], [-7.861, 3.931, -5.61], [-7.861, 7.862, -5.61], [-3.93, 3.931, -5.61], [-3.93, 7.862, -5.61], [0.0, 0.0, -5.61], [0.0, 3.931, -5.61], [0.0, 7.862, -5.61], [-7.861, 5.896, -4.171], [-7.861, 9.827, -4.171], [-3.93, 5.896, -4.171], [-3.93, 9.827, -4.171], [0.0, 1.965, -4.171], [0.0, 5.896, -4.171], [-3.93, 1.965, -4.171], [-9.826, 5.896, -2.731], [1.965, 5.896, -2.731], [-5.896, 5.896, -2.731], [-5.896, 9.827, -2.731], [-1.965, 1.965, -2.731], [-1.965, 5.896, -2.731], [-1.965, 9.827, -2.731], [-9.826, 3.931, -1.39], [1.965, 3.931, -1.39], [-5.896, 3.931, -1.39], [-5.896, 7.862, -1.39], [1.965, 7.862, -1.39], [-1.965, 3.931, -1.39], [-1.965, 7.862, -1.39], [-7.861, 3.931, -0.048], [-7.861, 7.862, -0.048], [-3.93, 3.931, -0.048], [-3.93, 7.862, -0.048], [0.0, 0.0, -0.048], [0.0, 3.931, -0.048], [0.0, 7.862, -0.048], [-7.861, 5.896, 1.39], [-7.861, 9.827, 1.39], [-3.93, 5.896, 1.39], [-3.93, 9.827, 1.39], [0.0, 1.965, 1.39], [0.0, 5.896, 1.39], [-3.93, 1.965, 1.39], [-9.826, 5.896, 2.83], [1.965, 5.896, 2.83], [-5.896, 5.896, 2.83], [-5.896, 9.827, 2.83], [-1.965, 1.965, 2.83], [-1.965, 5.896, 2.83], [-1.965, 9.827, 2.83], [-9.826, 3.931, 4.172], [1.965, 3.931, 4.172], [-5.896, 3.931, 4.172], [-5.896, 7.862, 4.172], [1.965, 7.862, 4.172], [-1.965, 3.931, 4.172], [-1.965, 7.862, 4.172], [-7.861, 3.931, 5.513], [-7.861, 7.862, 5.513], [-3.93, 3.931, 5.513], [-3.93, 7.862, 5.513], [0.0, 0.0, 5.513], [0.0, 3.931, 5.513], [0.0, 7.862, 5.513], [-7.952, 5.858, 6.973], [-7.879, 9.876, 6.878], [-3.825, 5.842, 6.957], [-3.843, 9.856, 6.925], [-0.028, 1.953, 7.038], [-0.031, 5.898, 6.932], [-3.927, 1.962, 7.048], [-5.875, 10.023, 8.183], [1.949, 5.967, 8.276], [-5.869, 5.711, 8.214], [-1.876, 5.821, 8.519], [-1.973, 9.822, 8.518], [-1.972, 1.915, 8.544], [-9.898, 5.876, 8.557], [-5.982, 7.876, 9.106], [1.982, 4.106, 9.688], [-2.152, 7.786, 9.861], [1.948, 7.71, 9.914], [-9.752, 3.852, 9.862], [-5.844, 3.966, 9.936], [-1.714, 3.809, 10.146], [-7.668, 7.55, 10.55], [-4.41, 8.157, 10.657], [-3.781, 4.81, 10.826], [-7.886, 11.1, 11.098], [-2.433, 1.737, 11.104], [0.392, 5.083, 11.156], [-7.734, 4.818, 11.258], [-0.677, 8.782, 11.475], [-9.002, 8.917, 11.924], [-5.492, 10.932, 11.918], [-3.077, 6.885, 12.002], [-0.496, 2.982, 11.977], [1.237, 7.159, 12.041], [-5.127, 3.117, 12.293], [-1.788, 4.895, 12.444], [-10.846, 4.976, 12.598], [-7.715, 6.805, 12.682], [-4.47, 8.864, 12.778], [-6.715, 8.868, 12.959], [-9.974, 6.984, 13.031], [-1.331, 1.039, 13.049], [-7.31, 2.907, 13.11], [-0.843, 6.826, 13.142], [-4.031, 4.936, 13.257], [-2.759, 2.87, 13.464], [-7.987, 10.754, 13.457], [-2.056, 8.802, 13.514], [0.577, 4.924, 13.511], [-5.306, 6.788, 13.595], [-8.553, 4.77, 13.619], [0.53, 8.408, 14.197], [-6.037, 4.467, 14.283], [-8.648, 8.457, 14.352], [-2.74, 6.447, 14.395], [-5.433, 10.383, 14.386], [-0.091, 2.561, 14.349], [-4.696, 2.439, 14.682], [1.857, 6.406, 14.648], [-1.417, 4.376, 14.705], [-10.58, 4.374, 14.787], [-7.25, 6.304, 14.862], [-4.0, 8.264, 14.896], [-9.531, 6.336, 15.388], [-3.658, 4.357, 15.476], [-1.054, 0.448, 15.348], [-6.289, 8.302, 15.432], [-6.94, 2.414, 15.437], [-0.365, 6.345, 15.408], [-8.259, 4.359, 16.057], [-2.34, 2.398, 15.923], [-7.601, 10.28, 15.956], [-4.994, 6.319, 16.056], [-1.716, 8.29, 15.985], [0.942, 4.367, 15.946], [-0.094, 2.419, 16.634], [-6.009, 4.355, 16.666], [0.554, 8.313, 16.578], [-8.606, 8.307, 16.646], [-5.355, 10.264, 16.681], [-2.735, 6.348, 16.708], [-10.615, 4.482, 17.084], [-4.692, 2.496, 17.032], [1.846, 6.445, 17.013], [-7.335, 6.444, 17.124], [-4.065, 8.41, 17.145], [-1.42, 4.479, 17.027], [-9.922, 6.799, 17.85], [-4.047, 4.822, 17.898], [-1.408, 0.896, 17.812], [-6.658, 8.763, 17.883], [-7.31, 2.859, 17.899], [-0.744, 6.806, 17.846], [-8.647, 4.93, 18.309], [-2.725, 2.962, 18.232], [-7.987, 10.82, 18.254], [-5.366, 6.896, 18.334], [-2.066, 8.863, 18.291], [0.546, 4.932, 18.231], [-0.493, 2.981, 18.915], [-6.4, 4.94, 18.98], [0.183, 8.884, 18.913], [-9.016, 8.872, 18.939], [-5.748, 10.833, 18.971], [-3.109, 6.919, 18.976], [-10.978, 4.95, 19.514], [-5.082, 2.967, 19.509], [1.46, 6.907, 19.476], [-7.696, 6.916, 19.545], [-4.419, 8.876, 19.57], [-1.814, 4.939, 19.484], [-9.948, 6.901, 20.174], [-4.048, 4.927, 20.199], [-1.448, 1.01, 20.128], [-6.668, 8.866, 20.199], [-7.316, 2.966, 20.208], [-0.778, 6.894, 20.164], [-8.621, 4.829, 20.603], [-2.739, 2.869, 20.577], [-7.977, 10.726, 20.566], [-5.331, 6.793, 20.633], [-2.056, 8.76, 20.62], [0.531, 4.837, 20.559], [-0.133, 2.514, 21.358], [-6.003, 4.467, 21.41], [0.514, 8.406, 21.369], [-8.644, 8.407, 21.388], [-5.357, 10.371, 21.408], [-2.734, 6.439, 21.398], [-10.59, 4.366, 21.808], [-4.684, 2.4, 21.859], [1.844, 6.338, 21.775], [-7.304, 6.328, 21.831], [-4.019, 8.292, 21.883], [-1.422, 4.368, 21.799], [-9.561, 6.314, 22.459], [-3.66, 4.361, 22.475], [-1.052, 0.422, 22.387], [-6.287, 8.282, 22.466], [-6.93, 2.39, 22.476], [-0.397, 6.322, 22.481], [-8.235, 4.362, 23.038], [-2.381, 2.385, 23.036], [-7.572, 10.268, 23.031], [-4.978, 6.334, 23.083], [-1.716, 8.295, 23.098], [0.933, 4.354, 22.99], [-0.087, 2.41, 23.656], [-5.997, 4.366, 23.716], [0.545, 8.271, 23.681], [-8.591, 8.29, 23.682], [-5.306, 10.242, 23.695], [-2.718, 6.331, 23.701], [-10.581, 4.46, 24.158], [-4.733, 2.478, 24.232], [1.881, 6.415, 24.112], [-7.314, 6.422, 24.173], [-4.038, 8.381, 24.247], [-1.466, 4.452, 24.15], [-9.926, 6.776, 24.899], [-4.048, 4.804, 24.885], [-1.345, 0.864, 24.763], [-6.589, 8.729, 24.896], [-7.248, 2.841, 24.892], [-0.75, 6.777, 24.942]]}, "structure_relaxed_in_r2scan": {"lattice_angstrom": [[3.93, 7.861, 0.0], [-11.791, 3.931, 0.0], [5.249, -2.581, 41.779]], "species": ["Si", "Si", "Si", "Si", "Si", "Si", "Ni", "Ni", "Ni", "Ni", "Ni", "Ni", "Ni", "Ni", "Ni", "Ni", "Ni", "Ni", "Si", "Si", "Si", "Si", "Si", "Si", "Ni", "Ni", "Ni", "Ni", "Ni", "Ni", "Ni", "P", "Ni", "Ni", "Ni", "P", "P", "P", "Ni", "P", "P", "Ni", "Ni", "Ga", "Ga", "Ga", "Ga", "Ga", "Ga", "Ga", "As", "As", "As", "As", "As", "As", "As", "Ga", "Ga", "Ga", "Ga", "Ga", "Ga", "Ga", "P", "P", "P", "P", "P", "P", "P", "Ga", "Ga", "Ga", "Ga", "Ga", "Ga", "Ga", "As", "As", "As", "As", "As", "As", "As", "Ga", "Ga", "Ga", "Ga", "Ga", "Ga", "Ga", "P", "P", "P", "P", "P", "P", "P", "Ga", "Ga", "Ga", "Ga", "Ga", "Ga", "Ga", "As", "As", "As", "As", "As", "As", "As", "Ga", "Ga", "Ga", "Ga", "Ga", "Ga", "Ga", "P", "P", "P", "P", "P", "P", "P", "Ga", "Ga", "Ga", "Ga", "Ga", "Ga", "Ga", "As", "As", "As", "As", "As", "As", "As", "Ga", "Ga", "Ga", "Ga", "Ga", "Ga", "Ga", "P", "P", "P", "P", "P", "P", "P", "Ga", "Ga", "Ga", "Ga", "Ni", "Ga", "Ga", "Ga", "Ni", "Ni", "Ni", "Ni", "Ni", "Ni", "Ni", "Ni", "Ni", "Ni", "Si", "Si", "Si", "Si", "Si", "Si", "Ni", "Ni", "Ni", "Ni", "Ni", "Ni", "Ni", "Ni", "Ni", "Ni", "Ni", "Ni", "Si", "Si", "Si", "Si", "Si", "Si", "Ni", "Ni", "Ni", "Ni", "Ni", "Ni", "Ni", "Ni", "Ni", "Ni", "Ni", "Ni", "Si", "Si", "Si", "Si", "Si", "Si", "Ni", "Ni", "Ni", "Ni", "Ni", "Ni", "Ni", "Ni", "Ni", "Ni", "Ni", "Ni", "Si", "Si", "Si", "Si", "Si", "Si", "Ni", "Ni", "Ni", "Ni", "Ni", "Ni", "Ni", "Ni", "Ni", "Ni", "Ni", "Ni", "Si", "Si", "Si", "Si", "Si", "Si", "Ni", "Ni", "Ni", "Ni", "Ni", "Ni", "Ni", "Ni", "Ni", "Ni", "Ni", "Ni", "Si", "Si", "Si", "Si", "Si", "Si", "Ni", "Ni", "Ni", "Ni", "Ni", "Ni", "Ni", "Ni", "Ni", "Ni", "Ni", "Ni", "Si", "Si", "Si", "Si", "Si", "Si", "Ni", "Ni", "Ni", "Ni", "Ni", "Ni", "Ni", "Ni", "Ni", "Ni", "Ni", "Ni"], "cartesian_positions_angstrom": [[-4.736, 7.468, -16.524], [-2.065, 3.591, -16.409], [-8.012, 5.556, -16.375], [-1.392, 9.472, -16.369], [1.222, 5.454, -16.315], [-7.349, 11.477, -16.207], [-8.277, 9.418, -15.819], [-2.979, 1.574, -15.826], [-8.929, 3.526, -15.832], [-2.351, 7.464, -15.806], [-5.769, 5.443, -15.763], [0.224, 3.443, -15.645], [-3.925, 9.292, -15.176], [-0.799, 5.595, -15.099], [-4.4, 3.529, -15.089], [2.011, 7.288, -15.011], [-6.865, 7.505, -15.046], [-10.278, 5.404, -14.869], [-6.787, 3.44, -14.827], [-9.19, 7.468, -14.674], [-0.263, 7.74, -14.642], [-0.795, 1.498, -14.595], [-3.013, 5.338, -14.6], [-6.226, 9.708, -14.529], [-4.34, 7.006, -14.344], [-2.003, 3.349, -14.084], [-7.918, 5.331, -14.051], [-1.623, 9.481, -13.921], [1.172, 5.047, -13.678], [-7.58, 11.452, -13.668], [-8.156, 9.024, -13.328], [-6.054, 6.194, -13.324], [-2.781, 0.966, -13.267], [-4.477, 10.749, -13.242], [-1.899, 7.039, -13.191], [-3.517, 8.612, -13.052], [-3.867, 2.873, -13.046], [-1.012, 5.005, -12.956], [-5.84, 4.043, -12.906], [2.217, 6.831, -12.826], [-9.736, 4.648, -12.746], [-5.795, 8.257, -12.758], [-9.445, 6.823, -12.599], [-0.191, 7.74, -11.459], [0.592, 3.967, -11.368], [-7.773, 11.73, -11.226], [-7.644, 7.886, -11.234], [-7.462, 3.82, -11.153], [-4.579, 3.844, -10.923], [-4.437, 7.919, -10.869], [-0.067, 2.008, -9.911], [0.115, 5.87, -9.821], [-7.845, 5.871, -9.805], [-4.038, 1.8, -9.748], [-7.799, 9.822, -9.7], [-3.926, 5.852, -9.734], [-3.93, 9.856, -9.549], [-9.87, 5.905, -8.405], [-1.992, 1.953, -8.378], [-1.877, 5.834, -8.361], [1.994, 5.938, -8.289], [-5.916, 5.884, -8.274], [-5.915, 9.877, -8.188], [-1.949, 9.745, -8.181], [-9.838, 4.001, -6.936], [1.962, 3.93, -6.989], [-5.891, 3.912, -6.927], [-5.898, 7.858, -6.93], [1.971, 7.889, -6.955], [-1.968, 3.898, -6.985], [-1.959, 7.768, -6.929], [-7.861, 3.931, -5.61], [-7.861, 7.862, -5.61], [-3.93, 3.931, -5.61], [-3.93, 7.862, -5.61], [0.0, 0.0, -5.61], [0.0, 3.931, -5.61], [0.0, 7.862, -5.61], [-7.861, 5.896, -4.171], [-7.861, 9.827, -4.171], [-3.93, 5.896, -4.171], [-3.93, 9.827, -4.171], [0.0, 1.965, -4.171], [0.0, 5.896, -4.171], [-3.93, 1.965, -4.171], [-9.826, 5.896, -2.731], [1.965, 5.896, -2.731], [-5.896, 5.896, -2.731], [-5.896, 9.827, -2.731], [-1.965, 1.965, -2.731], [-1.965, 5.896, -2.731], [-1.965, 9.827, -2.731], [-9.826, 3.931, -1.39], [1.965, 3.931, -1.39], [-5.896, 3.931, -1.39], [-5.896, 7.862, -1.39], [1.965, 7.862, -1.39], [-1.965, 3.931, -1.39], [-1.965, 7.862, -1.39], [-7.861, 3.931, -0.048], [-7.861, 7.862, -0.048], [-3.93, 3.931, -0.048], [-3.93, 7.862, -0.048], [0.0, 0.0, -0.048], [0.0, 3.931, -0.048], [0.0, 7.862, -0.048], [-7.861, 5.896, 1.39], [-7.861, 9.827, 1.39], [-3.93, 5.896, 1.39], [-3.93, 9.827, 1.39], [0.0, 1.965, 1.39], [0.0, 5.896, 1.39], [-3.93, 1.965, 1.39], [-9.826, 5.896, 2.83], [1.965, 5.896, 2.83], [-5.896, 5.896, 2.83], [-5.896, 9.827, 2.83], [-1.965, 1.965, 2.83], [-1.965, 5.896, 2.83], [-1.965, 9.827, 2.83], [-9.826, 3.931, 4.172], [1.965, 3.931, 4.172], [-5.896, 3.931, 4.172], [-5.896, 7.862, 4.172], [1.965, 7.862, 4.172], [-1.965, 3.931, 4.172], [-1.965, 7.862, 4.172], [-7.861, 3.931, 5.513], [-7.861, 7.862, 5.513], [-3.93, 3.931, 5.513], [-3.93, 7.862, 5.513], [0.0, 0.0, 5.513], [0.0, 3.931, 5.513], [0.0, 7.862, 5.513], [-7.948, 5.859, 6.969], [-7.873, 9.872, 6.867], [-3.807, 5.847, 6.965], [-3.835, 9.848, 6.916], [-0.04, 1.952, 7.03], [-0.017, 5.901, 6.922], [-3.954, 1.959, 7.046], [-5.866, 10.014, 8.171], [1.966, 5.969, 8.264], [-5.861, 5.696, 8.218], [-1.844, 5.82, 8.529], [-1.996, 9.819, 8.548], [-1.995, 1.906, 8.535], [-9.904, 5.861, 8.552], [-5.965, 7.871, 9.103], [1.99, 4.1, 9.654], [-2.101, 7.785, 9.89], [1.965, 7.667, 9.93], [-9.744, 3.831, 9.834], [-5.86, 3.974, 9.947], [-1.696, 3.814, 10.108], [-7.672, 7.542, 10.541], [-4.405, 8.168, 10.672], [-3.762, 4.764, 10.826], [-7.854, 11.091, 11.086], [-2.341, 1.696, 11.021], [0.416, 5.042, 11.156], [-7.772, 4.841, 11.25], [-0.605, 8.811, 11.49], [-8.97, 8.937, 11.93], [-5.504, 10.927, 11.891], [-3.079, 6.869, 11.972], [-0.499, 2.987, 11.955], [1.261, 7.102, 12.072], [-5.145, 3.114, 12.329], [-1.786, 4.887, 12.487], [-10.846, 4.965, 12.623], [-7.723, 6.837, 12.695], [-4.474, 8.849, 12.792], [-6.718, 8.9, 12.981], [-9.99, 6.981, 13.035], [-1.338, 1.048, 13.03], [-7.332, 2.903, 13.109], [-0.867, 6.842, 13.113], [-4.041, 4.945, 13.24], [-2.769, 2.852, 13.461], [-8.017, 10.765, 13.473], [-2.052, 8.812, 13.519], [0.58, 4.93, 13.509], [-5.311, 6.776, 13.58], [-8.547, 4.774, 13.595], [0.527, 8.39, 14.176], [-6.038, 4.444, 14.299], [-8.684, 8.472, 14.34], [-2.761, 6.457, 14.374], [-5.444, 10.406, 14.378], [-0.124, 2.585, 14.337], [-4.682, 2.4, 14.714], [1.85, 6.394, 14.688], [-1.439, 4.379, 14.734], [-10.59, 4.373, 14.797], [-7.246, 6.272, 14.856], [-4.005, 8.254, 14.908], [-9.545, 6.349, 15.35], [-3.691, 4.36, 15.449], [-1.08, 0.47, 15.322], [-6.321, 8.307, 15.36], [-6.953, 2.414, 15.417], [-0.384, 6.356, 15.377], [-8.274, 4.372, 16.071], [-2.358, 2.42, 15.962], [-7.622, 10.296, 15.982], [-5.008, 6.339, 16.077], [-1.734, 8.292, 16.034], [0.922, 4.384, 15.985], [-0.079, 2.395, 16.608], [-5.998, 4.339, 16.649], [0.561, 8.298, 16.549], [-8.601, 8.288, 16.615], [-5.34, 10.234, 16.646], [-2.714, 6.309, 16.673], [-10.613, 4.482, 17.096], [-4.702, 2.5, 17.053], [1.84, 6.453, 17.037], [-7.344, 6.45, 17.122], [-4.071, 8.406, 17.159], [-1.421, 4.476, 17.054], [-9.918, 6.81, 17.836], [-4.044, 4.837, 17.894], [-1.413, 0.911, 17.803], [-6.663, 8.773, 17.852], [-7.308, 2.866, 17.89], [-0.736, 6.816, 17.846], [-8.663, 4.963, 18.328], [-2.746, 2.998, 18.262], [-8.006, 10.86, 18.28], [-5.39, 6.929, 18.349], [-2.085, 8.892, 18.314], [0.528, 4.962, 18.264], [-0.476, 2.976, 18.877], [-6.391, 4.94, 18.937], [0.192, 8.885, 18.884], [-9.001, 8.876, 18.901], [-5.736, 10.829, 18.924], [-3.096, 6.914, 18.937], [-10.966, 4.943, 19.557], [-5.076, 2.97, 19.548], [1.472, 6.909, 19.523], [-7.69, 6.91, 19.576], [-4.406, 8.871, 19.604], [-1.797, 4.937, 19.533], [-9.968, 6.931, 20.152], [-4.067, 4.96, 20.18], [-1.465, 1.047, 20.111], [-6.686, 8.891, 20.168], [-7.346, 3.002, 20.185], [-0.796, 6.928, 20.152], [-8.625, 4.84, 20.62], [-2.744, 2.88, 20.592], [-7.97, 10.726, 20.581], [-5.341, 6.802, 20.64], [-2.058, 8.77, 20.63], [0.54, 4.845, 20.582], [-0.142, 2.518, 21.351], [-6.016, 4.466, 21.394], [0.51, 8.41, 21.363], [-8.65, 8.398, 21.38], [-5.373, 10.37, 21.398], [-2.74, 6.436, 21.387], [-10.58, 4.338, 21.843], [-4.677, 2.378, 21.889], [1.867, 6.308, 21.818], [-7.298, 6.301, 21.873], [-4.013, 8.263, 21.904], [-1.41, 4.344, 21.838], [-9.581, 6.319, 22.432], [-3.676, 4.368, 22.437], [-1.066, 0.432, 22.356], [-6.304, 8.289, 22.438], [-6.95, 2.392, 22.441], [-0.402, 6.327, 22.442], [-8.248, 4.366, 23.085], [-2.393, 2.388, 23.067], [-7.589, 10.272, 23.084], [-4.988, 6.341, 23.11], [-1.718, 8.303, 23.13], [0.924, 4.359, 23.039], [-0.079, 2.384, 23.647], [-5.984, 4.341, 23.695], [0.561, 8.249, 23.67], [-8.577, 8.256, 23.678], [-5.297, 10.215, 23.684], [-2.697, 6.312, 23.685], [-10.582, 4.467, 24.177], [-4.73, 2.478, 24.252], [1.878, 6.41, 24.145], [-7.31, 6.402, 24.21], [-4.027, 8.377, 24.249], [-1.479, 4.437, 24.17], [-9.942, 6.8, 24.903], [-4.045, 4.82, 24.869], [-1.34, 0.855, 24.762], [-6.589, 8.724, 24.895], [-7.252, 2.848, 24.881], [-0.739, 6.779, 24.932]]}}, {"contact_face": "(001)", "contact_strains_percent": [6.9, -4.9], "area_angstrom2": 92.7, "formula": "As24Ga54Ni99P30Si45", "electron_barrier_eV": 1.21, "hole_barrier_eV": 0.6, "interface_energy_J_per_m2": 1.34, "rough_electron_barriers_at_the_semiconductors_upper_and_lower_faces_from_the_field_in_its_middle_eV": [1.12, 1.3], "k_mesh": [4, 4, 1], "largest_force_eV_per_angstrom": 0.077, "relaxation_settled": true, "thickest_mixed_layer_angstrom": 0.5, "contact_atoms": 144, "contact_atoms_over_3.6_angstrom_from_the_semiconductors": 103, "structure_from_the_learned_potential": {"lattice_angstrom": [[7.861, 3.931, 0.0], [-7.861, 7.861, 0.0], [-1.629, 1.532, 41.653]], "species": ["Si", "Si", "Si", "Si", "Si", "Ni", "Ni", "Ni", "Ni", "Ni", "Ni", "Ni", "Ni", "Ni", "Ni", "Si", "Si", "Si", "Si", "Si", "Ni", "Ni", "Ni", "Ni", "Ni", "Ni", "Ni", "Ni", "P", "P", "P", "P", "P", "P", "Ga", "Ga", "Ga", "Ga", "Ga", "Ga", "As", "As", "As", "As", "As", "As", "Ga", "Ga", "Ga", "Ga", "Ga", "Ga", "P", "P", "P", "P", "P", "P", "Ga", "Ga", "Ga", "Ga", "Ga", "Ga", "As", "As", "As", "As", "As", "As", "Ga", "Ga", "Ga", "Ga", "Ga", "Ga", "P", "P", "P", "P", "P", "P", "Ga", "Ga", "Ga", "Ga", "Ga", "Ga", "As", "As", "As", "As", "As", "As", "Ga", "Ga", "Ga", "Ga", "Ga", "Ga", "P", "P", "P", "P", "P", "P", "Ga", "Ga", "Ga", "Ga", "Ga", "Ga", "As", "As", "As", "As", "As", "As", "Ga", "Ga", "Ga", "Ga", "Ga", "Ga", "P", "P", "P", "P", "P", "P", "Ga", "Ga", "Ni", "Ga", "Ga", "Ga", "Ga", "Ni", "Ni", "Ni", "Ni", "Ni", "Ni", "Ni", "Ni", "Ni", "Si", "Ni", "Si", "Si", "Si", "Si", "Ni", "Ni", "Ni", "Ni", "Ni", "Ni", "Ni", "Ni", "Ni", "Ni", "Si", "Si", "Si", "Si", "Si", "Ni", "Ni", "Ni", "Ni", "Ni", "Ni", "Ni", "Ni", "Ni", "Ni", "Si", "Si", "Si", "Si", "Si", "Ni", "Ni", "Ni", "Ni", "Ni", "Ni", "Ni", "Ni", "Ni", "Ni", "Si", "Si", "Si", "Si", "Si", "Ni", "Ni", "Ni", "Ni", "Ni", "Ni", "Ni", "Ni", "Ni", "Ni", "Si", "Si", "Si", "Si", "Si", "Ni", "Ni", "Ni", "Ni", "Ni", "Ni", "Ni", "Ni", "Ni", "Ni", "Si", "Si", "Si", "Si", "Si", "Ni", "Ni", "Ni", "Ni", "Ni", "Ni", "Ni", "Ni", "Ni", "Ni", "Si", "Si", "Si", "Si", "Si", "Ni", "Ni", "Ni", "Ni", "Ni", "Ni", "Ni", "Ni", "Ni", "Ni"], "cartesian_positions_angstrom": [[-1.645, 4.299, -16.355], [3.047, 2.092, -16.325], [4.707, 5.147, -16.316], [-6.561, 6.772, -16.144], [-0.204, 7.493, -16.038], [1.036, 1.134, -15.714], [-2.264, 6.501, -15.952], [4.097, 7.384, -15.917], [-0.688, 9.696, -15.608], [2.539, 4.29, -15.755], [0.123, 5.338, -15.169], [4.906, 3.102, -15.146], [1.672, 8.572, -15.005], [-4.547, 7.774, -14.982], [-1.29, 2.199, -14.957], [7.096, 3.961, -14.497], [-3.97, 5.639, -14.602], [-2.345, 8.437, -14.494], [2.125, 6.299, -14.474], [0.765, 3.262, -14.378], [4.166, 5.4, -14.146], [-2.071, 4.502, -14.153], [2.77, 2.283, -14.056], [1.086, 10.664, -13.634], [0.178, 7.115, -13.464], [3.535, 7.73, -13.424], [0.549, 1.329, -13.183], [-1.63, 10.335, -13.134], [4.31, 3.513, -13.018], [-0.272, 4.994, -13.014], [-5.334, 8.253, -12.959], [-2.378, 2.709, -12.932], [1.674, 8.678, -12.731], [-1.81, 8.267, -12.325], [-0.236, 11.465, -11.515], [-3.842, 7.932, -11.155], [3.83, 7.849, -11.149], [0.74, 3.979, -11.105], [0.132, 7.784, -11.04], [3.215, 3.919, -10.995], [-0.01, 1.854, -10.04], [-3.901, 5.917, -9.777], [0.018, 9.822, -9.704], [3.874, 5.893, -9.713], [3.89, 1.978, -9.667], [0.062, 5.833, -9.627], [-1.91, 1.967, -8.433], [1.861, 1.879, -8.365], [-1.972, 9.852, -8.281], [-5.871, 5.919, -8.294], [-1.956, 5.893, -8.284], [1.984, 5.916, -8.185], [1.974, 7.898, -6.922], [-5.904, 7.851, -6.939], [5.907, 3.97, -6.98], [-1.956, 3.902, -6.99], [-1.966, 7.868, -6.953], [1.947, 3.874, -6.966], [-3.93, 3.931, -5.61], [-3.93, 7.862, -5.61], [0.0, 0.0, -5.61], [0.0, 3.931, -5.61], [0.0, 7.862, -5.61], [3.93, 3.931, -5.61], [-3.93, 5.896, -4.171], [-3.93, 9.827, -4.171], [0.0, 1.965, -4.171], [0.0, 5.896, -4.171], [0.0, 9.827, -4.171], [3.93, 5.896, -4.171], [1.965, 9.827, -2.731], [1.965, 1.965, -2.731], [5.896, 5.896, -2.731], [-1.965, 5.896, -2.731], [-1.965, 9.827, -2.731], [1.965, 5.896, -2.731], [1.965, 7.862, -1.39], [-5.896, 7.862, -1.39], [5.896, 3.931, -1.39], [-1.965, 3.931, -1.39], [-1.965, 7.862, -1.39], [1.965, 3.931, -1.39], [-3.93, 3.931, -0.048], [-3.93, 7.862, -0.048], [0.0, 0.0, -0.048], [0.0, 3.931, -0.048], [0.0, 7.862, -0.048], [3.93, 3.931, -0.048], [-3.93, 5.896, 1.39], [-3.93, 9.827, 1.39], [0.0, 1.965, 1.39], [0.0, 5.896, 1.39], [0.0, 9.827, 1.39], [3.93, 5.896, 1.39], [1.965, 9.827, 2.83], [1.965, 1.965, 2.83], [5.896, 5.896, 2.83], [-1.965, 5.896, 2.83], [-1.965, 9.827, 2.83], [1.965, 5.896, 2.83], [1.965, 7.862, 4.172], [-5.896, 7.862, 4.172], [5.896, 3.931, 4.172], [-1.965, 3.931, 4.172], [-1.965, 7.862, 4.172], [1.965, 3.931, 4.172], [-3.93, 3.931, 5.513], [-3.93, 7.862, 5.513], [0.0, 0.0, 5.513], [0.0, 3.931, 5.513], [0.0, 7.862, 5.513], [3.93, 3.931, 5.513], [-3.897, 5.87, 7.051], [-3.902, 9.81, 6.867], [-0.01, 1.954, 6.931], [-0.112, 5.928, 7.0], [0.035, 9.818, 6.967], [3.952, 5.92, 6.938], [2.006, 1.814, 8.255], [1.927, 6.074, 8.279], [-1.98, 9.73, 8.32], [5.916, 5.801, 8.392], [-5.883, 5.998, 8.479], [-1.998, 5.967, 8.684], [2.093, 3.924, 9.234], [6.047, 3.772, 9.648], [1.773, 7.951, 9.851], [-2.42, 8.052, 9.899], [-5.791, 7.983, 9.89], [-2.16, 3.225, 10.298], [3.936, 4.171, 10.524], [-0.369, 7.407, 10.752], [-1.162, 4.991, 10.943], [0.034, 0.318, 11.11], [1.104, 3.657, 11.256], [-3.325, 5.806, 11.378], [3.486, 6.752, 11.305], [-4.169, 8.083, 11.478], [2.323, 8.821, 11.954], [-0.848, 2.578, 11.976], [5.669, 3.51, 11.987], [0.932, 5.897, 12.153], [1.696, 1.528, 12.514], [3.33, 4.698, 12.713], [-1.463, 6.757, 12.971], [0.033, 10.021, 12.717], [3.776, 2.383, 12.746], [-2.859, 3.916, 13.038], [-5.858, 7.108, 12.958], [0.512, 7.888, 13.222], [-0.726, 4.665, 13.212], [5.382, 5.541, 13.224], [-2.196, 9.16, 13.447], [-3.875, 6.172, 13.612], [-0.409, 0.532, 13.515], [2.684, 6.915, 13.648], [1.258, 3.702, 13.627], [-4.538, 8.506, 14.269], [5.011, 3.623, 14.379], [1.847, 9.198, 14.457], [-1.006, 2.843, 14.51], [0.499, 6.025, 14.585], [0.993, 1.794, 14.779], [-0.866, 10.484, 14.787], [-2.561, 7.433, 14.882], [2.508, 5.059, 14.913], [-3.998, 4.336, 14.967], [-6.633, 7.478, 15.389], [2.904, 2.837, 15.454], [-1.832, 5.185, 15.31], [4.556, 6.002, 15.388], [-0.394, 8.287, 15.368], [6.816, 4.754, 16.035], [0.615, 4.038, 16.184], [-4.302, 6.329, 16.263], [2.118, 7.163, 16.297], [-2.714, 9.449, 16.094], [-4.788, 8.553, 16.594], [4.825, 3.805, 16.662], [-0.014, 6.238, 16.705], [-1.421, 3.055, 16.692], [1.444, 9.36, 16.659], [1.081, 1.735, 17.065], [2.834, 4.855, 17.116], [-2.068, 7.197, 17.073], [-3.469, 4.044, 17.109], [-0.579, 10.371, 17.059], [-6.158, 7.277, 17.93], [3.424, 2.504, 17.937], [-1.287, 4.919, 17.968], [5.094, 5.667, 17.947], [0.144, 8.082, 17.966], [-0.316, 0.45, 18.312], [1.435, 3.569, 18.351], [-3.327, 5.883, 18.394], [3.078, 6.693, 18.399], [-1.903, 9.061, 18.342], [-3.93, 8.079, 18.858], [5.56, 3.397, 18.946], [0.944, 5.802, 18.849], [-0.633, 2.66, 18.929], [2.416, 8.907, 18.812], [1.629, 1.431, 19.598], [3.289, 4.614, 19.634], [-1.508, 6.944, 19.688], [-2.986, 3.823, 19.698], [0.006, 10.065, 19.651], [-5.794, 7.073, 20.145], [3.641, 2.389, 20.19], [-0.888, 4.747, 20.178], [5.344, 5.534, 20.198], [0.599, 7.869, 20.153], [-0.528, 0.55, 20.578], [1.126, 3.718, 20.584], [-3.749, 6.09, 20.586], [2.646, 6.898, 20.586], [-2.205, 9.218, 20.579], [-4.464, 8.378, 21.432], [5.006, 3.683, 21.466], [0.433, 6.038, 21.454], [-1.147, 2.898, 21.452], [1.906, 9.162, 21.447], [0.851, 1.852, 21.85], [2.476, 5.034, 21.843], [-2.429, 7.375, 21.868], [-3.906, 4.26, 21.885], [-0.865, 10.5, 21.885], [-6.657, 7.49, 22.361], [2.859, 2.802, 22.437], [-1.803, 5.176, 22.355], [4.516, 5.981, 22.394], [-0.327, 8.304, 22.328], [6.806, 4.753, 23.088], [0.595, 4.051, 23.118], [-4.272, 6.333, 23.218], [2.118, 7.169, 23.214], [-2.736, 9.42, 23.148], [-4.856, 8.575, 23.636], [4.848, 3.756, 23.741], [0.023, 6.237, 23.664], [-1.387, 3.028, 23.69], [1.431, 9.387, 23.63], [1.02, 1.753, 24.137], [2.836, 4.844, 24.048], [-2.0, 7.226, 24.064], [-3.443, 4.007, 24.061], [-0.632, 10.364, 24.17], [-6.213, 7.29, 24.902], [3.404, 2.513, 24.969], [-1.217, 4.88, 24.958], [5.131, 5.647, 24.934], [0.199, 8.075, 24.939]]}, "structure_relaxed_in_r2scan": {"lattice_angstrom": [[7.861, 3.931, 0.0], [-7.861, 7.861, 0.0], [-1.583, 1.52, 41.616]], "species": ["Si", "Si", "Si", "Si", "Si", "Ni", "Ni", "Ni", "Ni", "Ni", "Ni", "Ni", "Ni", "Ni", "Ni", "Si", "Si", "Si", "Si", "Si", "Ni", "Ni", "Ni", "Ni", "Ni", "Ni", "Ni", "Ni", "P", "P", "P", "P", "P", "P", "Ga", "Ga", "Ga", "Ga", "Ga", "Ga", "As", "As", "As", "As", "As", "As", "Ga", "Ga", "Ga", "Ga", "Ga", "Ga", "P", "P", "P", "P", "P", "P", "Ga", "Ga", "Ga", "Ga", "Ga", "Ga", "As", "As", "As", "As", "As", "As", "Ga", "Ga", "Ga", "Ga", "Ga", "Ga", "P", "P", "P", "P", "P", "P", "Ga", "Ga", "Ga", "Ga", "Ga", "Ga", "As", "As", "As", "As", "As", "As", "Ga", "Ga", "Ga", "Ga", "Ga", "Ga", "P", "P", "P", "P", "P", "P", "Ga", "Ga", "Ga", "Ga", "Ga", "Ga", "As", "As", "As", "As", "As", "As", "Ga", "Ga", "Ga", "Ga", "Ga", "Ga", "P", "P", "P", "P", "P", "P", "Ga", "Ga", "Ni", "Ga", "Ga", "Ga", "Ga", "Ni", "Ni", "Ni", "Ni", "Ni", "Ni", "Ni", "Ni", "Ni", "Si", "Ni", "Si", "Si", "Si", "Si", "Ni", "Ni", "Ni", "Ni", "Ni", "Ni", "Ni", "Ni", "Ni", "Ni", "Si", "Si", "Si", "Si", "Si", "Ni", "Ni", "Ni", "Ni", "Ni", "Ni", "Ni", "Ni", "Ni", "Ni", "Si", "Si", "Si", "Si", "Si", "Ni", "Ni", "Ni", "Ni", "Ni", "Ni", "Ni", "Ni", "Ni", "Ni", "Si", "Si", "Si", "Si", "Si", "Ni", "Ni", "Ni", "Ni", "Ni", "Ni", "Ni", "Ni", "Ni", "Ni", "Si", "Si", "Si", "Si", "Si", "Ni", "Ni", "Ni", "Ni", "Ni", "Ni", "Ni", "Ni", "Ni", "Ni", "Si", "Si", "Si", "Si", "Si", "Ni", "Ni", "Ni", "Ni", "Ni", "Ni", "Ni", "Ni", "Ni", "Ni", "Si", "Si", "Si", "Si", "Si", "Ni", "Ni", "Ni", "Ni", "Ni", "Ni", "Ni", "Ni", "Ni", "Ni"], "cartesian_positions_angstrom": [[-1.675, 4.318, -16.327], [3.028, 2.093, -16.27], [4.693, 5.162, -16.296], [-6.592, 6.787, -16.114], [-0.251, 7.494, -16.013], [0.992, 1.16, -15.751], [-2.326, 6.521, -15.985], [4.06, 7.392, -15.979], [-0.725, 9.7, -15.62], [2.527, 4.307, -15.82], [0.097, 5.361, -15.17], [4.894, 3.12, -15.122], [1.645, 8.572, -14.996], [-4.562, 7.767, -14.975], [-1.289, 2.216, -14.944], [7.088, 3.975, -14.476], [-3.997, 5.626, -14.613], [-2.355, 8.412, -14.496], [2.129, 6.283, -14.49], [0.779, 3.273, -14.382], [4.174, 5.4, -14.126], [-2.077, 4.537, -14.141], [2.798, 2.303, -14.015], [1.131, 10.676, -13.685], [0.259, 7.089, -13.432], [3.52, 7.722, -13.442], [0.586, 1.308, -13.227], [-1.602, 10.315, -13.128], [4.378, 3.523, -13.004], [-0.24, 4.976, -13.01], [-5.315, 8.263, -12.941], [-2.385, 2.752, -12.929], [1.68, 8.707, -12.713], [-1.834, 8.218, -12.341], [-0.251, 11.537, -11.504], [-3.835, 7.915, -11.136], [3.811, 7.824, -11.151], [0.737, 3.943, -11.08], [0.119, 7.8, -11.039], [3.205, 3.894, -10.99], [-0.011, 1.848, -9.978], [-3.892, 5.895, -9.775], [0.023, 9.845, -9.718], [3.877, 5.877, -9.714], [3.906, 1.965, -9.652], [0.047, 5.837, -9.638], [-1.921, 1.975, -8.4], [1.879, 1.875, -8.335], [-1.958, 9.858, -8.274], [-5.868, 5.905, -8.294], [-1.955, 5.894, -8.271], [1.977, 5.916, -8.188], [1.974, 7.894, -6.92], [-5.899, 7.839, -6.931], [5.907, 3.972, -6.966], [-1.961, 3.91, -6.972], [-1.965, 7.872, -6.951], [1.951, 3.88, -6.959], [-3.93, 3.931, -5.61], [-3.93, 7.862, -5.61], [0.0, 0.0, -5.61], [0.0, 3.931, -5.61], [0.0, 7.862, -5.61], [3.93, 3.931, -5.61], [-3.93, 5.896, -4.171], [-3.93, 9.827, -4.171], [0.0, 1.965, -4.171], [0.0, 5.896, -4.171], [0.0, 9.827, -4.171], [3.93, 5.896, -4.171], [1.965, 9.827, -2.731], [1.965, 1.965, -2.731], [5.896, 5.896, -2.731], [-1.965, 5.896, -2.731], [-1.965, 9.827, -2.731], [1.965, 5.896, -2.731], [1.965, 7.862, -1.39], [-5.896, 7.862, -1.39], [5.896, 3.931, -1.39], [-1.965, 3.931, -1.39], [-1.965, 7.862, -1.39], [1.965, 3.931, -1.39], [-3.93, 3.931, -0.048], [-3.93, 7.862, -0.048], [0.0, 0.0, -0.048], [0.0, 3.931, -0.048], [0.0, 7.862, -0.048], [3.93, 3.931, -0.048], [-3.93, 5.896, 1.39], [-3.93, 9.827, 1.39], [0.0, 1.965, 1.39], [0.0, 5.896, 1.39], [0.0, 9.827, 1.39], [3.93, 5.896, 1.39], [1.965, 9.827, 2.83], [1.965, 1.965, 2.83], [5.896, 5.896, 2.83], [-1.965, 5.896, 2.83], [-1.965, 9.827, 2.83], [1.965, 5.896, 2.83], [1.965, 7.862, 4.172], [-5.896, 7.862, 4.172], [5.896, 3.931, 4.172], [-1.965, 3.931, 4.172], [-1.965, 7.862, 4.172], [1.965, 3.931, 4.172], [-3.93, 3.931, 5.513], [-3.93, 7.862, 5.513], [0.0, 0.0, 5.513], [0.0, 3.931, 5.513], [0.0, 7.862, 5.513], [3.93, 3.931, 5.513], [-3.89, 5.869, 7.056], [-3.906, 9.81, 6.87], [0.007, 1.95, 6.92], [-0.101, 5.925, 7.01], [0.035, 9.819, 6.963], [3.951, 5.919, 6.936], [2.008, 1.804, 8.269], [1.944, 6.077, 8.302], [-1.983, 9.738, 8.317], [5.928, 5.801, 8.357], [-5.889, 6.004, 8.484], [-1.989, 5.963, 8.697], [2.1, 3.911, 9.253], [6.045, 3.783, 9.632], [1.777, 7.966, 9.862], [-2.388, 8.062, 9.895], [-5.821, 7.965, 9.896], [-2.13, 3.166, 10.297], [3.953, 4.192, 10.529], [-0.354, 7.392, 10.757], [-1.218, 4.969, 10.935], [0.028, 0.286, 11.12], [1.075, 3.655, 11.256], [-3.336, 5.843, 11.402], [3.497, 6.764, 11.318], [-4.176, 8.11, 11.468], [2.334, 8.842, 11.962], [-0.85, 2.579, 12.008], [5.66, 3.511, 11.994], [0.897, 5.881, 12.16], [1.681, 1.537, 12.569], [3.31, 4.697, 12.725], [-1.461, 6.771, 12.976], [0.048, 10.04, 12.736], [3.771, 2.384, 12.801], [-2.882, 3.928, 13.031], [-5.832, 7.112, 12.971], [0.527, 7.899, 13.217], [-0.754, 4.674, 13.234], [5.357, 5.551, 13.24], [-2.176, 9.174, 13.466], [-3.856, 6.166, 13.649], [-0.431, 0.545, 13.536], [2.682, 6.92, 13.651], [1.227, 3.708, 13.646], [-4.532, 8.501, 14.288], [5.018, 3.637, 14.394], [1.841, 9.205, 14.463], [-1.038, 2.853, 14.516], [0.494, 6.038, 14.578], [0.957, 1.811, 14.803], [-0.862, 10.492, 14.801], [-2.562, 7.446, 14.899], [2.485, 5.066, 14.921], [-4.004, 4.331, 14.983], [-6.636, 7.491, 15.384], [2.9, 2.842, 15.43], [-1.849, 5.208, 15.328], [4.535, 6.002, 15.4], [-0.398, 8.288, 15.359], [6.809, 4.76, 16.084], [0.6, 4.058, 16.236], [-4.299, 6.328, 16.304], [2.112, 7.173, 16.332], [-2.72, 9.451, 16.133], [-4.809, 8.561, 16.58], [4.8, 3.818, 16.648], [-0.025, 6.255, 16.69], [-1.44, 3.064, 16.68], [1.423, 9.37, 16.642], [1.083, 1.742, 17.081], [2.836, 4.852, 17.122], [-2.06, 7.201, 17.092], [-3.457, 4.041, 17.122], [-0.582, 10.376, 17.079], [-6.158, 7.276, 17.921], [3.44, 2.496, 17.923], [-1.267, 4.918, 17.964], [5.114, 5.656, 17.945], [0.148, 8.085, 17.967], [-0.286, 0.441, 18.332], [1.468, 3.559, 18.369], [-3.292, 5.869, 18.409], [3.106, 6.681, 18.404], [-1.874, 9.049, 18.367], [-3.92, 8.065, 18.809], [5.574, 3.393, 18.913], [0.969, 5.797, 18.81], [-0.61, 2.663, 18.896], [2.437, 8.897, 18.76], [1.639, 1.422, 19.629], [3.307, 4.618, 19.664], [-1.49, 6.935, 19.748], [-2.965, 3.829, 19.749], [0.016, 10.054, 19.705], [-5.766, 7.053, 20.108], [3.661, 2.387, 20.158], [-0.846, 4.728, 20.15], [5.372, 5.532, 20.176], [0.637, 7.849, 20.12], [-0.526, 0.548, 20.579], [1.151, 3.704, 20.594], [-3.75, 6.091, 20.582], [2.666, 6.894, 20.584], [-2.212, 9.225, 20.581], [-4.484, 8.389, 21.393], [4.999, 3.698, 21.444], [0.446, 6.031, 21.421], [-1.134, 2.898, 21.437], [1.899, 9.16, 21.42], [0.836, 1.855, 21.861], [2.456, 5.048, 21.856], [-2.476, 7.397, 21.874], [-3.936, 4.282, 21.895], [-0.897, 10.514, 21.895], [-6.668, 7.484, 22.298], [2.858, 2.807, 22.381], [-1.815, 5.198, 22.268], [4.509, 6.0, 22.335], [-0.341, 8.302, 22.252], [6.804, 4.765, 23.101], [0.592, 4.055, 23.133], [-4.298, 6.338, 23.222], [2.11, 7.173, 23.212], [-2.757, 9.426, 23.145], [-4.883, 8.582, 23.59], [4.825, 3.77, 23.706], [-0.004, 6.257, 23.606], [-1.418, 3.048, 23.655], [1.397, 9.397, 23.591], [1.022, 1.766, 24.124], [2.828, 4.847, 24.04], [-2.013, 7.232, 24.033], [-3.44, 4.024, 24.045], [-0.658, 10.374, 24.153], [-6.23, 7.294, 24.862], [3.409, 2.511, 24.939], [-1.2, 4.893, 24.915], [5.137, 5.637, 24.903], [0.188, 8.081, 24.904]]}}, {"contact_face": "(101)", "contact_strains_percent": [4.5, -6.7], "area_angstrom2": 92.7, "formula": "As30Ga60Ni82P32Si40", "electron_barrier_eV": 1.15, "hole_barrier_eV": 0.66, "interface_energy_J_per_m2": 1.5, "rough_electron_barriers_at_the_semiconductors_upper_and_lower_faces_from_the_field_in_its_middle_eV": [1.28, 1.02], "k_mesh": [4, 4, 1], "largest_force_eV_per_angstrom": 0.08, "relaxation_settled": true, "thickest_mixed_layer_angstrom": 1.0, "contact_atoms": 122, "contact_atoms_over_3.6_angstrom_from_the_semiconductors": 79, "structure_from_the_learned_potential": {"lattice_angstrom": [[3.93, 7.861, 0.0], [-7.861, 7.861, 0.0], [-1.434, -3.119, 42.558]], "species": ["Ni", "Ni", "Ni", "Si", "Si", "Si", "Ni", "Ni", "Ni", "Ni", "Ni", "Ni", "Ni", "Ni", "Ni", "Si", "Si", "Si", "Si", "Si", "Si", "Ni", "Ni", "P", "Ni", "Si", "Ni", "Si", "Ni", "Ni", "Ni", "Ni", "Ni", "Ni", "P", "P", "P", "P", "P", "P", "Ga", "Ga", "Ga", "Ga", "Ga", "Ga", "As", "As", "As", "As", "As", "As", "Ga", "Ga", "Ga", "Ga", "Ga", "Ga", "P", "P", "P", "P", "P", "P", "Ga", "Ga", "Ga", "Ga", "Ga", "Ga", "As", "As", "As", "As", "As", "As", "Ga", "Ga", "Ga", "Ga", "Ga", "Ga", "P", "P", "P", "P", "P", "P", "Ga", "Ga", "Ga", "Ga", "Ga", "Ga", "As", "As", "As", "As", "As", "As", "Ga", "Ga", "Ga", "Ga", "Ga", "Ga", "P", "P", "P", "P", "P", "P", "Ga", "Ga", "Ga", "Ga", "Ga", "Ga", "As", "As", "As", "As", "As", "As", "Ga", "Ga", "Ga", "Ga", "Ga", "Ga", "P", "P", "P", "P", "P", "P", "Ga", "Ga", "Ga", "Ga", "Ga", "Ga", "As", "As", "As", "As", "As", "As", "Ga", "Ga", "Ga", "Ga", "Ga", "Ga", "P", "Ni", "Si", "Si", "Ni", "Ni", "Ni", "Ni", "Ni", "Ni", "Ni", "Ni", "Si", "Si", "Si", "Ni", "Ni", "Ni", "Ni", "Ni", "Ni", "Si", "Si", "Si", "Ni", "Ni", "Ni", "Ni", "Ni", "Ni", "Ni", "Ni", "Ni", "Si", "Si", "Si", "Si", "Si", "Si", "Ni", "Ni", "Ni", "Ni", "Ni", "Ni", "Ni", "Ni", "Ni", "Si", "Si", "Si", "Ni", "Ni", "Ni", "Ni", "Ni", "Ni", "Si", "Si", "Si", "Ni", "Ni", "Ni", "Ni", "Ni", "Ni", "Ni", "Ni", "Ni", "Si", "Si", "Si", "Si", "Si", "Si", "Ni", "Ni", "Ni", "Ni", "Ni", "Ni", "Ni", "Ni", "Ni", "Si", "Si", "Si", "Ni", "Ni", "Ni"], "cartesian_positions_angstrom": [[-7.214, 7.38, -16.967], [-4.612, 4.757, -16.993], [-1.973, 2.104, -16.75], [-3.229, 8.254, -16.741], [-5.771, 10.91, -16.702], [-0.628, 5.601, -16.512], [2.113, 7.635, -16.331], [-0.732, 10.296, -16.352], [-3.43, 10.454, -16.376], [1.705, 5.211, -16.293], [-1.038, 7.842, -16.227], [-3.318, 12.934, -16.309], [-5.389, 8.768, -16.046], [-2.91, 6.191, -15.89], [-0.033, 3.408, -15.854], [-5.412, 6.453, -15.719], [-2.907, 3.785, -15.599], [-0.005, 1.132, -15.497], [-1.892, 11.758, -15.081], [0.433, 9.007, -14.935], [3.164, 6.266, -14.843], [0.488, 6.711, -14.603], [-4.831, 11.745, -14.612], [-4.082, 9.677, -14.449], [-1.366, 4.824, -14.264], [0.903, 4.582, -14.122], [-4.13, 5.073, -14.093], [-1.784, 6.995, -14.122], [-1.66, 2.206, -14.133], [-4.292, 7.55, -14.063], [-1.893, 9.726, -14.045], [-6.181, 9.627, -13.837], [-2.643, 13.638, -13.81], [3.688, 7.928, -13.401], [1.55, 8.08, -13.047], [-6.022, 7.671, -12.674], [-1.82, 11.7, -12.718], [-1.879, 3.711, -12.492], [-5.959, 11.341, -12.436], [-2.023, 8.255, -12.356], [-3.872, 11.832, -11.347], [-3.85, 3.909, -11.254], [0.034, 7.979, -11.199], [-4.07, 7.861, -11.183], [-0.041, 3.861, -11.068], [-7.863, 7.862, -11.055], [-3.96, 9.873, -9.8], [0.04, 5.941, -9.81], [-3.93, 5.876, -9.798], [-3.935, 13.699, -9.76], [0.015, 9.873, -9.701], [-0.011, 1.938, -9.612], [-1.948, 5.928, -8.356], [-1.993, 9.816, -8.334], [-5.877, 5.867, -8.32], [1.957, 5.882, -8.31], [-5.857, 9.831, -8.269], [1.938, 9.836, -8.228], [-1.972, 11.776, -6.968], [-5.885, 7.843, -6.968], [1.962, 3.935, -6.945], [1.963, 7.841, -6.948], [-1.961, 3.969, -6.96], [-1.969, 7.863, -6.974], [-3.93, 3.931, -5.61], [-3.93, 7.862, -5.61], [-3.93, 11.792, -5.61], [0.0, 0.0, -5.61], [0.0, 3.931, -5.61], [0.0, 7.862, -5.61], [-3.93, 5.896, -4.171], [-3.93, 9.827, -4.171], [-3.93, 13.758, -4.171], [0.0, 1.965, -4.171], [0.0, 5.896, -4.171], [0.0, 9.827, -4.171], [-1.965, 13.758, -2.731], [-5.896, 9.827, -2.731], [1.965, 5.896, -2.731], [1.965, 9.827, -2.731], [-1.965, 5.896, -2.731], [-1.965, 9.827, -2.731], [-1.965, 11.792, -1.39], [-5.896, 7.862, -1.39], [1.965, 3.931, -1.39], [1.965, 7.862, -1.39], [-1.965, 3.931, -1.39], [-1.965, 7.862, -1.39], [-3.93, 3.931, -0.048], [-3.93, 7.862, -0.048], [-3.93, 11.792, -0.048], [0.0, 0.0, -0.048], [0.0, 3.931, -0.048], [0.0, 7.862, -0.048], [-3.93, 5.896, 1.39], [-3.93, 9.827, 1.39], [-3.93, 13.758, 1.39], [0.0, 1.965, 1.39], [0.0, 5.896, 1.39], [0.0, 9.827, 1.39], [-1.965, 13.758, 2.83], [-5.896, 9.827, 2.83], [1.965, 5.896, 2.83], [1.965, 9.827, 2.83], [-1.965, 5.896, 2.83], [-1.965, 9.827, 2.83], [-1.965, 11.792, 4.172], [-5.896, 7.862, 4.172], [1.965, 3.931, 4.172], [1.965, 7.862, 4.172], [-1.965, 3.931, 4.172], [-1.965, 7.862, 4.172], [-3.93, 3.931, 5.513], [-3.93, 7.862, 5.513], [-3.93, 11.792, 5.513], [0.0, 0.0, 5.513], [0.0, 3.931, 5.513], [0.0, 7.862, 5.513], [-3.927, 5.899, 6.94], [-3.911, 9.824, 6.971], [-3.935, 13.76, 6.944], [-0.006, 1.954, 6.962], [-0.017, 5.898, 6.922], [-0.002, 9.826, 6.959], [1.936, 5.893, 8.348], [-1.962, 5.92, 8.377], [-5.892, 5.898, 8.37], [-5.893, 9.808, 8.391], [-1.974, 1.97, 8.412], [-1.944, 9.829, 8.437], [1.919, 3.941, 9.692], [-1.943, 3.978, 9.718], [1.901, 7.821, 9.724], [-1.95, 11.829, 9.745], [-5.863, 7.831, 9.748], [-1.934, 7.837, 9.782], [-3.963, 15.635, 10.98], [-3.985, 11.827, 10.995], [-3.876, 4.028, 11.082], [-0.001, 3.99, 11.109], [-3.892, 7.782, 11.144], [0.001, 7.801, 11.216], [-0.129, 1.895, 12.347], [-3.931, 9.854, 12.422], [-0.048, 9.923, 12.474], [-3.965, 13.731, 12.513], [0.056, 5.837, 12.754], [-3.641, 5.906, 12.716], [-5.99, 9.617, 13.65], [-1.899, 13.25, 13.648], [-2.007, 2.302, 13.884], [-2.034, 10.462, 13.866], [2.084, 5.825, 14.246], [-1.222, 5.668, 14.964], [-0.721, 8.347, 15.105], [-3.956, 6.043, 15.226], [-4.038, 8.319, 15.464], [1.387, 3.173, 15.542], [-6.39, 8.648, 15.797], [-1.777, 12.086, 15.704], [-1.194, 3.396, 15.792], [0.852, 7.119, 16.038], [3.429, 6.955, 16.027], [-2.246, 9.64, 16.037], [0.878, 9.59, 16.085], [-4.782, 12.413, 16.127], [-3.421, 3.969, 16.146], [-6.115, 6.441, 16.179], [-0.814, 1.238, 16.32], [-2.16, 7.301, 16.553], [0.518, 4.85, 16.708], [-4.688, 10.045, 16.796], [-1.982, 5.092, 17.532], [-4.627, 7.701, 17.591], [0.656, 2.5, 17.608], [-3.004, 11.287, 17.51], [-0.522, 8.565, 17.659], [2.197, 6.0, 17.745], [-4.569, 5.332, 17.781], [-0.746, 10.773, 17.776], [-3.367, 13.413, 17.93], [-7.177, 7.977, 18.053], [1.804, 8.168, 18.062], [-1.901, 2.732, 18.094], [-0.08, 6.528, 18.489], [-2.685, 9.173, 18.487], [-5.233, 11.754, 18.541], [-5.458, 9.393, 18.843], [-0.213, 4.194, 18.797], [-2.83, 6.784, 18.756], [-5.895, 6.572, 19.412], [-0.663, 1.356, 19.468], [-3.363, 3.998, 19.348], [-2.079, 12.06, 19.597], [3.188, 6.857, 19.738], [0.429, 9.535, 19.665], [1.018, 2.796, 20.189], [-1.644, 5.4, 20.167], [-4.185, 8.002, 20.171], [-3.976, 10.441, 20.27], [1.304, 5.242, 20.196], [-1.356, 7.843, 20.208], [-4.222, 12.634, 20.452], [1.022, 7.458, 20.372], [-1.661, 10.023, 20.462], [-6.751, 8.268, 20.693], [-1.568, 3.036, 20.676], [-4.173, 5.631, 20.667], [-2.679, 13.85, 21.595], [2.586, 8.608, 21.617], [-0.032, 11.23, 21.581], [-5.225, 9.467, 21.902], [0.034, 4.24, 21.829], [-2.571, 6.824, 21.862], [-5.526, 11.672, 22.095], [-0.22, 6.436, 22.021], [-2.9, 9.024, 22.115], [-2.597, 11.484, 22.092], [2.586, 6.26, 22.142], [0.067, 8.859, 22.104], [0.476, 2.156, 22.601], [-2.059, 4.756, 22.608], [-4.732, 7.343, 22.518], [-7.472, 7.673, 22.876], [-2.175, 2.436, 22.852], [-4.81, 5.019, 22.858], [-4.005, 12.758, 23.462], [1.172, 7.459, 23.591], [-1.33, 10.103, 23.441], [-4.15, 10.425, 23.801], [1.036, 5.153, 23.798], [-1.461, 7.739, 23.778], [-1.034, 1.042, 24.294], [-3.554, 3.643, 24.278], [-6.207, 6.3, 24.208], [-5.939, 8.754, 24.246], [-0.799, 3.478, 24.396], [-3.337, 6.115, 24.258], [1.518, 3.064, 24.539], [-1.075, 5.662, 24.643], [-3.661, 8.306, 24.407], [2.982, 6.528, 24.784], [0.347, 9.149, 24.822], [-2.244, 11.772, 24.668]]}, "structure_relaxed_in_r2scan": {"lattice_angstrom": [[3.93, 7.861, 0.0], [-7.861, 7.861, 0.0], [-1.443, -3.209, 42.568]], "species": ["Ni", "Ni", "Ni", "Si", "Si", "Si", "Ni", "Ni", "Ni", "Ni", "Ni", "Ni", "Ni", "Ni", "Ni", "Si", "Si", "Si", "Si", "Si", "Si", "Ni", "Ni", "P", "Ni", "Si", "Ni", "Si", "Ni", "Ni", "Ni", "Ni", "Ni", "Ni", "P", "P", "P", "P", "P", "P", "Ga", "Ga", "Ga", "Ga", "Ga", "Ga", "As", "As", "As", "As", "As", "As", "Ga", "Ga", "Ga", "Ga", "Ga", "Ga", "P", "P", "P", "P", "P", "P", "Ga", "Ga", "Ga", "Ga", "Ga", "Ga", "As", "As", "As", "As", "As", "As", "Ga", "Ga", "Ga", "Ga", "Ga", "Ga", "P", "P", "P", "P", "P", "P", "Ga", "Ga", "Ga", "Ga", "Ga", "Ga", "As", "As", "As", "As", "As", "As", "Ga", "Ga", "Ga", "Ga", "Ga", "Ga", "P", "P", "P", "P", "P", "P", "Ga", "Ga", "Ga", "Ga", "Ga", "Ga", "As", "As", "As", "As", "As", "As", "Ga", "Ga", "Ga", "Ga", "Ga", "Ga", "P", "P", "P", "P", "P", "P", "Ga", "Ga", "Ga", "Ga", "Ga", "Ga", "As", "As", "As", "As", "As", "As", "Ga", "Ga", "Ga", "Ga", "Ga", "Ga", "P", "Ni", "Si", "Si", "Ni", "Ni", "Ni", "Ni", "Ni", "Ni", "Ni", "Ni", "Si", "Si", "Si", "Ni", "Ni", "Ni", "Ni", "Ni", "Ni", "Si", "Si", "Si", "Ni", "Ni", "Ni", "Ni", "Ni", "Ni", "Ni", "Ni", "Ni", "Si", "Si", "Si", "Si", "Si", "Si", "Ni", "Ni", "Ni", "Ni", "Ni", "Ni", "Ni", "Ni", "Ni", "Si", "Si", "Si", "Ni", "Ni", "Ni", "Ni", "Ni", "Ni", "Si", "Si", "Si", "Ni", "Ni", "Ni", "Ni", "Ni", "Ni", "Ni", "Ni", "Ni", "Si", "Si", "Si", "Si", "Si", "Si", "Ni", "Ni", "Ni", "Ni", "Ni", "Ni", "Ni", "Ni", "Ni", "Si", "Si", "Si", "Ni", "Ni", "Ni"], "cartesian_positions_angstrom": [[-7.204, 7.401, -16.919], [-4.603, 4.77, -16.961], [-1.972, 2.132, -16.763], [-3.225, 8.279, -16.79], [-5.807, 10.932, -16.733], [-0.65, 5.621, -16.527], [2.119, 7.694, -16.271], [-0.749, 10.317, -16.332], [-3.459, 10.463, -16.396], [1.669, 5.232, -16.285], [-1.035, 7.843, -16.248], [-3.324, 12.952, -16.279], [-5.367, 8.812, -16.054], [-2.893, 6.233, -15.894], [-0.069, 3.463, -15.86], [-5.411, 6.47, -15.714], [-2.894, 3.805, -15.624], [0.043, 1.183, -15.468], [-1.94, 11.733, -15.047], [0.36, 9.029, -14.878], [3.136, 6.241, -14.825], [0.467, 6.727, -14.59], [-4.892, 11.706, -14.65], [-4.037, 9.679, -14.437], [-1.401, 4.836, -14.255], [0.876, 4.6, -14.116], [-4.145, 5.102, -14.132], [-1.791, 7.026, -14.121], [-1.699, 2.182, -14.156], [-4.311, 7.566, -14.046], [-1.859, 9.726, -13.965], [-6.135, 9.619, -13.82], [-2.65, 13.635, -13.836], [3.678, 7.902, -13.415], [1.554, 8.058, -13.044], [-6.042, 7.662, -12.669], [-1.8, 11.726, -12.709], [-1.864, 3.696, -12.49], [-5.936, 11.363, -12.445], [-1.997, 8.216, -12.308], [-3.853, 11.842, -11.341], [-3.839, 3.895, -11.256], [0.06, 7.946, -11.168], [-4.077, 7.848, -11.187], [-0.025, 3.836, -11.073], [-7.87, 7.862, -11.06], [-3.961, 9.867, -9.804], [0.046, 5.912, -9.792], [-3.92, 5.865, -9.794], [-3.934, 13.704, -9.751], [0.015, 9.864, -9.693], [-0.016, 1.927, -9.609], [-1.944, 5.914, -8.343], [-1.994, 9.81, -8.326], [-5.872, 5.868, -8.317], [1.962, 5.874, -8.295], [-5.858, 9.827, -8.266], [1.936, 9.831, -8.219], [-1.971, 11.774, -6.964], [-5.882, 7.839, -6.963], [1.964, 3.928, -6.939], [1.964, 7.839, -6.941], [-1.961, 3.964, -6.951], [-1.969, 7.858, -6.967], [-3.93, 3.931, -5.61], [-3.93, 7.862, -5.61], [-3.93, 11.792, -5.61], [0.0, 0.0, -5.61], [0.0, 3.931, -5.61], [0.0, 7.862, -5.61], [-3.93, 5.896, -4.171], [-3.93, 9.827, -4.171], [-3.93, 13.758, -4.171], [0.0, 1.965, -4.171], [0.0, 5.896, -4.171], [0.0, 9.827, -4.171], [-1.965, 13.758, -2.731], [-5.896, 9.827, -2.731], [1.965, 5.896, -2.731], [1.965, 9.827, -2.731], [-1.965, 5.896, -2.731], [-1.965, 9.827, -2.731], [-1.965, 11.792, -1.39], [-5.896, 7.862, -1.39], [1.965, 3.931, -1.39], [1.965, 7.862, -1.39], [-1.965, 3.931, -1.39], [-1.965, 7.862, -1.39], [-3.93, 3.931, -0.048], [-3.93, 7.862, -0.048], [-3.93, 11.792, -0.048], [0.0, 0.0, -0.048], [0.0, 3.931, -0.048], [0.0, 7.862, -0.048], [-3.93, 5.896, 1.39], [-3.93, 9.827, 1.39], [-3.93, 13.758, 1.39], [0.0, 1.965, 1.39], [0.0, 5.896, 1.39], [0.0, 9.827, 1.39], [-1.965, 13.758, 2.83], [-5.896, 9.827, 2.83], [1.965, 5.896, 2.83], [1.965, 9.827, 2.83], [-1.965, 5.896, 2.83], [-1.965, 9.827, 2.83], [-1.965, 11.792, 4.172], [-5.896, 7.862, 4.172], [1.965, 3.931, 4.172], [1.965, 7.862, 4.172], [-1.965, 3.931, 4.172], [-1.965, 7.862, 4.172], [-3.93, 3.931, 5.513], [-3.93, 7.862, 5.513], [-3.93, 11.792, 5.513], [0.0, 0.0, 5.513], [0.0, 3.931, 5.513], [0.0, 7.862, 5.513], [-3.927, 5.901, 6.939], [-3.916, 9.828, 6.97], [-3.936, 13.762, 6.944], [-0.007, 1.959, 6.96], [-0.017, 5.9, 6.92], [-0.002, 9.83, 6.958], [1.934, 5.902, 8.349], [-1.96, 5.928, 8.375], [-5.892, 5.903, 8.37], [-5.897, 9.814, 8.396], [-1.976, 1.974, 8.412], [-1.945, 9.833, 8.433], [1.917, 3.954, 9.688], [-1.948, 3.984, 9.711], [1.903, 7.831, 9.722], [-1.95, 11.836, 9.738], [-5.865, 7.84, 9.739], [-1.938, 7.848, 9.77], [-3.96, 15.65, 10.966], [-3.986, 11.841, 10.987], [-3.883, 4.039, 11.074], [-0.006, 4.017, 11.094], [-3.894, 7.807, 11.128], [-0.005, 7.809, 11.195], [-0.115, 1.918, 12.327], [-3.918, 9.874, 12.413], [-0.029, 9.926, 12.46], [-3.974, 13.752, 12.512], [0.052, 5.86, 12.753], [-3.67, 5.927, 12.692], [-5.968, 9.6, 13.636], [-1.907, 13.272, 13.655], [-1.98, 2.286, 13.883], [-2.012, 10.478, 13.864], [2.092, 5.855, 14.243], [-1.252, 5.653, 14.943], [-0.704, 8.368, 15.096], [-3.927, 6.041, 15.186], [-4.032, 8.314, 15.497], [1.399, 3.192, 15.535], [-6.379, 8.659, 15.764], [-1.764, 12.104, 15.713], [-1.182, 3.391, 15.792], [0.841, 7.121, 16.049], [3.448, 6.966, 16.013], [-2.254, 9.646, 16.032], [0.887, 9.619, 16.077], [-4.782, 12.422, 16.117], [-3.404, 3.997, 16.182], [-6.094, 6.463, 16.172], [-0.795, 1.24, 16.337], [-2.176, 7.314, 16.542], [0.519, 4.866, 16.693], [-4.691, 10.061, 16.8], [-1.939, 5.115, 17.53], [-4.618, 7.712, 17.612], [0.681, 2.525, 17.598], [-2.999, 11.305, 17.506], [-0.515, 8.575, 17.601], [2.215, 6.023, 17.711], [-4.524, 5.355, 17.838], [-0.732, 10.786, 17.773], [-3.339, 13.44, 17.899], [-7.143, 8.015, 18.057], [1.82, 8.185, 18.049], [-1.861, 2.759, 18.11], [-0.049, 6.571, 18.521], [-2.64, 9.204, 18.499], [-5.209, 11.799, 18.548], [-5.425, 9.429, 18.836], [-0.169, 4.234, 18.779], [-2.786, 6.816, 18.735], [-5.922, 6.561, 19.427], [-0.686, 1.33, 19.486], [-3.365, 3.966, 19.368], [-2.104, 12.04, 19.592], [3.189, 6.838, 19.728], [0.411, 9.507, 19.635], [1.001, 2.791, 20.155], [-1.649, 5.39, 20.14], [-4.189, 7.986, 20.142], [-3.964, 10.443, 20.272], [1.324, 5.257, 20.204], [-1.366, 7.84, 20.233], [-4.218, 12.629, 20.476], [1.034, 7.468, 20.41], [-1.659, 10.018, 20.504], [-6.748, 8.276, 20.667], [-1.57, 3.031, 20.664], [-4.18, 5.628, 20.623], [-2.666, 13.846, 21.585], [2.613, 8.606, 21.633], [-0.013, 11.228, 21.582], [-5.226, 9.467, 21.867], [0.045, 4.247, 21.772], [-2.59, 6.806, 21.844], [-5.507, 11.67, 22.081], [-0.206, 6.438, 22.006], [-2.909, 9.005, 22.123], [-2.586, 11.491, 22.141], [2.614, 6.272, 22.189], [0.094, 8.878, 22.144], [0.499, 2.2, 22.617], [-2.006, 4.765, 22.638], [-4.734, 7.368, 22.549], [-7.421, 7.689, 22.828], [-2.135, 2.451, 22.833], [-4.79, 5.042, 22.807], [-4.056, 12.694, 23.522], [1.135, 7.395, 23.625], [-1.392, 10.031, 23.485], [-4.202, 10.367, 23.796], [0.991, 5.077, 23.777], [-1.473, 7.664, 23.772], [-1.036, 0.972, 24.251], [-3.613, 3.588, 24.218], [-6.259, 6.234, 24.172], [-5.981, 8.724, 24.275], [-0.83, 3.424, 24.45], [-3.352, 6.079, 24.256], [1.495, 3.027, 24.619], [-1.103, 5.603, 24.697], [-3.687, 8.268, 24.467], [2.935, 6.466, 24.81], [0.326, 9.109, 24.815], [-2.279, 11.711, 24.69]]}}], "notes_on_the_results": {"notes": ["the search could add or remove atoms at the chemical potentials given, as if from a reservoir, and the interface energy includes what that gained; had the two crystals been their only source, with pure elements left over or the alloy's proportions shifted, the same cells would give 1.74 J/m², or less if those elements reacted in turn", "along (001) this ordered alloy is a stack of pure planes, and the search tried only three of each face's four endings, so which parent compound's layer meets the contact, and a surplus of up to a plane, may come from that limit or from only a slight preference"]}, "run_times": ["structure search with the learned potential PET-MAD, 3 runs (244 to 299 atoms): 1,152 to 1,590 s each on 16 vCPUs (AMD EPYC, Intel Xeon).", "r²SCAN relaxation in our DFT code, 3 runs (244 to 299 atoms): 333 to 697 s each on 60 vCPUs (AMD EPYC, Intel Xeon).", "r²SCAN single point in our DFT code (299 atoms): 2,163 s on 60 vCPUs (AMD EPYC).", "r²SCAN single point in our DFT code, 2 runs (244 to 252 atoms): 569 to 1,385 s each on 60 vCPUs (AMD EPYC, Intel Xeon)."]}